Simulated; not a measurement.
{"material": "amorphous SiO₂/largely crystalline HfO₂ with an oxide layer of Gd, at 3.6×10¹⁴ cations/cm²", "family": "thinner and thicker dipole layers between amorphous silica and largely crystalline hafnia", "design": {"dopant": "Gd", "codopant": null, "share": 50, "cations": 4}, "added_cations_1e14_per_cm2": {"Gd": 3.63}, "method": "Learned potentials made this structure. NEP89 quenched the two films, and PET-MAD relaxed them, and then, with every mass set to 25 u, melted the middle of the stack at 5000 K, held it at 3200 K for 4.5 ps, cooled it to 1400 K in 9 ps and then to 100 K, and relaxed it. r²SCAN in VASP at 420 eV (PAW, Γ point, dipole correction) then relaxed it for up to 12 steps, towards 0.12 eV/Å. Atoms tagged 0 stayed where the potentials put them, and those tagged 2 moved as one body. A threshold shift is the vacuum step of a blank, which is the same stack with a layer of HfO₂, less this stack's. The learned potential is poor for open 4f shells, so it melted Y in place of Gd, and only the DFT relaxation tells the two apart. There Gd is trivalent, with its 4f electrons held in the core, so their levels are left out of the gap. Our DFT code has no PAW file of Eu, Gd or Yb with 4f in the core, so VASP calculated these cells. The undoped ones are our DFT code's. The blank's layer has as many cations as this one. What HSE06 adds to the blank is taken from a blank with eight. No cell was tested for whether bonds still join the silica to the hafnia.", "check_against_measurements": "At this dose the method failed its check. With La, Al and Y, mean shifts from the blank were 0.165 V off, where predicting no shift gives 0.166, though the three came out in the measured order. From the stack with no layer, which wasn't the check's zero, they were 0.05 V off. The measured values were interpolated or scaled from other doses, and the other elements and quantities are unchecked at this one. Measured with Gd alone, in other stacks: about −0.35 V from a cap of unknown dose, though +0.11 V without the gate's silicon overlayer (Caraveo-Frescas et al., Applied Physics Letters, 2012).", "limits": "There is no silicon channel, gate metal or fixed charge, and the layer was put at the interface by hand. The potentials have no explicit long-range electrostatics. PET-MAD's energies favour large dipoles more than r²SCAN's do, so it probably exaggerates differences between layers. The slab's free faces can set its gap. The melt's height is fixed by an assumed volume for each oxide, which the added thickness mostly repeats.", "note": "This is one small glass. Its step scatters from glass to glass by 0.6 to 1.2 V, depending on the layer, so only the mean of many is a prediction. A state's shares are of its weight inside VASP's PAW spheres, and another division would give other shares.", "zero_of_the_shifts": "The blank only adds HfO₂ to HfO₂, which should shift nothing, yet its vacuum step lies 0.21 ± 0.05 V from that of the stack with no layer, for an unknown cause. So the zero of these shifts is unsure by about that much, and those from the blank were mostly more negative than the measured ones.", "threshold_shift_of_all_cells_V": {"mean": -0.266, "standard_error": 0.08, "cells": 127, "mean_from_the_stack_with_no_layer": -0.051}, "r2SCAN": {"vacuum_step_hafnia_less_silica_eV": -2.141, "slab_gap_eV": 3.646, "highest_filled_state_shares": {"Si": 0.0, "O": 0.81, "Hf": 0.01, "Gd": 0.18}, "lowest_empty_state_shares": {"Si": 0.0, "O": 0.14, "Hf": 0.86, "Gd": 0.0}, "threshold_shift_V": 0.485, "largest_force_left_eV_per_angstrom": 0.286, "dopants": {"Gd": {"effective_coordination_number": 4.77, "oxygen_bond_angstrom": 2.258, "share_of_its_oxygens_on_Si": 0.16, "share_of_its_oxygens_on_Hf": 0.79}}, "Si_O_Si_bridges": 46, "oxygens_on_one_Si": 4, "O_O_bonds": 0}, "structure_from_the_learned_potentials": {"cell_angstrom": [10.5, 10.5, 28.0], "elements": "Si O O Si O O Si O O O O O O O O O O O Si Si O Si O O O O Si Si O O Si O O Si Si O Si O Si Si O O O O Si Si O O O O O O O Si Si O O O Si Si Si O O Si O O O Si O O O Si O O O O Hf O O O O Hf O O O O Hf O O O O O O Hf O Hf O O Hf O O O O Hf Hf Hf Hf Hf O Hf Hf Hf Hf O Hf Hf Hf O Hf O O O O Hf O Hf O O O O O O O O O O Hf O O Hf O Hf O O O O O Gd O O O Gd Gd Gd", "tags": "0010011010001101100100001001101110110010011110000110110111001001011101011112112111121122221212222122122211212111212211221112211122121222112221121111111111", "positions_angstrom": [[9.808, 4.388, 6.135], [6.827, 3.411, 7.929], [7.368, 7.756, 12.454], [0.954, 9.727, 6.583], [6.502, 7.398, 5.587], [4.618, 6.542, 10.19], [2.969, 4.48, 9.246], [2.878, 5.903, 8.491], [8.436, 7.544, 9.95], [0.759, 0.532, 5.597], [5.803, 4.938, 6.139], [9.678, 7.114, 7.591], [8.203, 8.273, 16.934], [6.669, 2.56, 12.277], [9.866, 4.404, 7.75], [3.368, 8.541, 9.304], [0.244, 3.936, 12.296], [4.779, 7.23, 7.424], [6.358, 0.833, 6.571], [8.78, 0.194, 11.267], [8.28, 4.0, 5.741], [10.03, 7.358, 6.028], [0.396, 3.266, 5.643], [7.738, 0.859, 7.47], [6.124, 4.329, 10.451], [0.888, 8.255, 5.902], [6.811, 3.658, 6.333], [8.684, 7.767, 11.577], [2.286, 9.995, 11.201], [4.859, 0.7, 7.287], [0.11, 4.039, 9.111], [6.111, 0.566, 14.465], [7.11, 0.194, 11.606], [3.263, 0.778, 7.721], [5.809, 3.356, 9.191], [2.99, 4.68, 10.863], [3.914, 7.117, 8.767], [10.159, 9.804, 7.605], [5.993, 1.404, 11.335], [6.037, 6.415, 6.782], [4.265, 3.652, 8.748], [9.765, 6.656, 12.14], [6.038, 1.849, 9.785], [1.652, 3.698, 8.811], [3.583, 6.092, 11.44], [0.844, 1.93, 6.448], [7.196, 6.24, 7.941], [6.655, 10.052, 5.59], [10.175, 5.834, 5.461], [1.758, 1.957, 11.468], [10.453, 5.333, 10.071], [2.39, 1.992, 7.011], [2.452, 7.279, 11.416], [2.914, 0.955, 10.921], [7.415, 8.677, 5.984], [9.345, 9.267, 11.724], [10.12, 2.797, 10.039], [3.185, 1.053, 9.322], [9.21, 0.554, 8.116], [8.287, 7.394, 8.359], [0.22, 2.486, 11.526], [6.299, 2.237, 5.726], [8.869, 8.301, 5.34], [3.18, 8.668, 10.96], [10.222, 1.77, 7.647], [8.403, 4.521, 11.536], [9.62, 1.364, 12.076], [6.902, 4.147, 11.866], [7.6, 8.695, 7.626], [8.96, 0.388, 9.686], [2.43, 9.941, 7.251], [9.886, 5.148, 11.584], [0.859, 3.029, 17.421], [9.822, 8.128, 18.915], [1.327, 5.507, 16.872], [6.27, 9.019, 22.649], [4.523, 6.646, 18.505], [2.786, 5.424, 19.022], [2.772, 9.022, 22.651], [6.066, 2.666, 18.59], [8.24, 2.963, 17.326], [9.786, 9.439, 17.412], [4.554, 5.227, 16.868], [4.517, 6.616, 20.647], [2.821, 2.698, 19.017], [6.067, 7.918, 18.288], [4.515, 2.618, 22.223], [9.768, 6.58, 22.608], [1.018, 9.341, 20.838], [2.768, 3.767, 22.66], [9.709, 0.489, 18.95], [6.266, 1.325, 22.594], [2.749, 0.138, 18.882], [2.769, 10.456, 21.117], [1.011, 1.37, 20.638], [6.27, 10.456, 21.121], [4.514, 1.366, 20.637], [0.833, 0.262, 16.957], [9.77, 10.46, 21.124], [9.77, 9.024, 22.656], [9.799, 5.584, 18.849], [4.52, 9.339, 20.832], [8.019, 1.369, 20.642], [4.52, 7.872, 22.227], [1.156, 1.44, 18.553], [4.365, 1.418, 15.034], [1.016, 2.618, 22.228], [4.884, 4.759, 14.368], [6.263, 3.767, 22.65], [1.048, 6.852, 18.373], [7.805, 1.431, 18.545], [6.5, 4.205, 17.331], [8.021, 7.872, 22.228], [6.309, 5.462, 19.012], [6.267, 5.207, 21.127], [2.767, 5.208, 21.133], [8.108, 6.863, 18.479], [5.588, 8.343, 15.399], [1.019, 7.874, 22.233], [9.767, 1.328, 22.598], [4.402, 1.164, 11.679], [4.034, 5.911, 12.978], [7.901, 5.586, 16.927], [9.769, 5.21, 21.134], [8.022, 6.618, 20.646], [6.365, 9.317, 16.841], [0.734, 8.18, 16.8], [6.282, 0.141, 18.965], [8.019, 4.092, 20.841], [8.023, 9.341, 20.835], [3.819, 2.484, 16.762], [2.769, 6.579, 22.604], [8.015, 0.318, 16.803], [2.764, 1.325, 22.589], [1.018, 4.094, 20.846], [6.272, 6.577, 22.598], [4.429, 1.41, 18.497], [3.922, 3.156, 14.061], [4.514, 4.09, 20.836], [8.017, 2.621, 22.228], [9.766, 3.769, 22.66], [2.651, 4.035, 17.503], [4.701, 0.104, 16.916], [1.015, 6.621, 20.65], [6.42, 4.896, 13.184], [2.989, 7.822, 18.104], [4.523, 8.854, 11.792], [9.839, 4.405, 16.538], [9.37, 3.349, 14.833], [6.188, 3.433, 15.504], [3.066, 0.056, 14.776], [2.604, 9.512, 16.607], [7.844, 2.04, 15.032], [5.916, 9.016, 13.31]]}, "structure_after_r2SCAN": {"cell_angstrom": [10.5, 10.5, 28.0], "elements": "Si O O Si O O Si O O O O O O O O O O O Si Si O Si O O O O Si Si O O Si O O Si Si O Si O Si Si O O O O Si Si O O O O O O O Si Si O O O Si Si Si O O Si O O O Si O O O Si O O O O Hf O O O O Hf O O O O Hf O O O O O O Hf O Hf O O Hf O O O O Hf Hf Hf Hf Hf O Hf Hf Hf Hf O Hf Hf Hf O Hf O O O O Hf O Hf O O O O O O O O O O Hf O O Hf O Hf O O O O O Gd O O O Gd Gd Gd", "tags": "0010011010001101100100001001101110110010011110000110110111001001011101011112112111121122221212222122122211212111212211221112211122121222112221121111111111", "positions_angstrom": [[9.808, 4.388, 6.135], [6.827, 3.411, 7.929], [7.302, 7.764, 12.419], [0.954, 9.727, 6.583], [6.502, 7.398, 5.587], [4.621, 6.608, 10.191], [2.972, 4.48, 9.252], [2.878, 5.903, 8.491], [8.438, 7.556, 9.953], [0.759, 0.532, 5.597], [5.803, 4.938, 6.139], [9.678, 7.114, 7.591], [7.938, 8.319, 16.396], [6.629, 2.574, 12.249], [9.866, 4.404, 7.75], [3.242, 8.515, 9.207], [0.256, 3.976, 12.277], [4.779, 7.23, 7.424], [6.358, 0.833, 6.571], [8.765, 0.193, 11.25], [8.28, 4.0, 5.741], [10.03, 7.358, 6.028], [0.396, 3.266, 5.643], [7.738, 0.859, 7.47], [6.123, 4.333, 10.404], [0.888, 8.255, 5.902], [6.811, 3.658, 6.333], [8.644, 7.78, 11.578], [2.146, 10.029, 11.113], [4.859, 0.7, 7.287], [0.098, 4.058, 9.116], [5.886, 0.285, 14.048], [7.122, 0.235, 11.533], [3.263, 0.778, 7.721], [5.801, 3.341, 9.171], [3.027, 4.729, 10.875], [3.914, 7.117, 8.767], [10.159, 9.804, 7.605], [5.95, 1.374, 11.318], [6.037, 6.415, 6.782], [4.265, 3.652, 8.748], [9.712, 6.664, 12.173], [5.984, 1.838, 9.777], [1.644, 3.694, 8.858], [3.555, 6.179, 11.406], [0.844, 1.93, 6.448], [7.196, 6.24, 7.941], [6.655, 10.052, 5.59], [10.175, 5.834, 5.461], [1.711, 1.98, 11.435], [10.444, 5.364, 10.069], [2.39, 1.992, 7.011], [2.369, 7.316, 11.359], [2.861, 0.97, 10.902], [7.415, 8.677, 5.984], [9.312, 9.274, 11.764], [10.068, 2.829, 10.049], [3.198, 1.056, 9.321], [9.21, 0.554, 8.116], [8.287, 7.394, 8.359], [0.18, 2.512, 11.529], [6.299, 2.237, 5.726], [8.869, 8.301, 5.34], [3.033, 8.713, 10.828], [10.222, 1.77, 7.647], [8.39, 4.524, 11.5], [9.57, 1.382, 12.093], [6.88, 4.184, 11.822], [7.6, 8.695, 7.626], [9.014, 0.375, 9.688], [2.43, 9.941, 7.251], [9.864, 5.17, 11.574], [0.666, 3.006, 16.84], [9.639, 8.116, 18.309], [1.195, 5.509, 16.307], [6.104, 8.992, 22.032], [4.379, 6.654, 17.863], [2.68, 5.389, 18.422], [2.606, 8.995, 22.034], [5.914, 2.597, 18.027], [8.17, 3.034, 16.959], [9.618, 9.407, 16.802], [4.435, 5.182, 16.265], [4.351, 6.59, 20.029], [2.608, 2.687, 18.462], [5.979, 7.903, 17.983], [4.349, 2.592, 21.606], [9.602, 6.553, 21.991], [0.853, 9.314, 20.22], [2.602, 3.74, 22.043], [9.554, 0.437, 18.352], [6.1, 1.299, 21.976], [2.592, 0.132, 18.288], [2.603, 10.429, 20.5], [0.845, 1.344, 20.021], [6.105, 10.43, 20.504], [4.348, 1.339, 20.02], [0.675, 0.205, 16.365], [9.604, 10.434, 20.506], [9.604, 8.997, 22.038], [9.631, 5.577, 18.274], [4.354, 9.312, 20.215], [7.853, 1.343, 20.024], [4.354, 7.846, 21.61], [0.976, 1.39, 17.934], [4.223, 1.386, 14.497], [0.85, 2.592, 21.611], [4.723, 4.702, 14.167], [6.097, 3.74, 22.033], [0.887, 6.844, 17.808], [7.666, 1.42, 17.969], [6.422, 4.133, 16.824], [7.855, 7.846, 21.611], [6.114, 5.403, 18.419], [6.101, 5.18, 20.51], [2.601, 5.181, 20.516], [7.932, 6.87, 17.917], [4.91, 8.23, 15.49], [0.853, 7.848, 21.616], [9.601, 1.301, 21.981], [4.344, 1.192, 11.696], [4.063, 6.186, 12.943], [7.705, 5.612, 16.358], [9.603, 5.183, 20.517], [7.856, 6.592, 20.028], [6.132, 9.356, 16.578], [0.559, 8.125, 16.234], [6.128, 0.08, 18.366], [7.853, 4.066, 20.223], [7.857, 9.315, 20.218], [3.567, 2.483, 16.199], [2.603, 6.553, 21.987], [7.833, 0.332, 16.264], [2.599, 1.298, 21.971], [0.852, 4.067, 20.228], [6.106, 6.55, 21.981], [4.212, 1.468, 17.923], [3.742, 3.2, 13.624], [4.348, 4.063, 20.218], [7.851, 2.594, 21.61], [9.6, 3.743, 22.043], [2.433, 4.003, 16.947], [4.546, 0.218, 16.367], [0.849, 6.594, 20.033], [6.332, 4.982, 13.074], [2.787, 7.798, 17.672], [4.431, 8.968, 11.55], [9.669, 4.461, 15.949], [9.022, 3.401, 14.29], [6.0, 3.189, 15.094], [2.901, 0.068, 14.22], [2.527, 9.387, 16.011], [7.702, 1.848, 14.375], [5.535, 8.619, 13.269]]}, "run_times": ["melt and quench of 2 cells with the learned potential PET-MAD, 64 runs (154 atoms): 1,945 to 4,539 s each on 4 vCPUs (AMD EPYC, Intel Xeon).", "r²SCAN relaxation in VASP, 128 runs (154 atoms): 628 to 22,147 s each on 16 vCPUs (AMD EPYC, Intel Xeon).", "HSE06 single point in VASP, 4 runs (154 atoms): 990 to 1,889 s each on 16 vCPUs (AMD EPYC)."]}